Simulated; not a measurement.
{"formula": "Cr3Ga", "space_group": "Pm-3n", "property": "relaxed structure and ground state", "method": {"name": "LAK", "program": "VASP 6.6.1", "in_general": "The crystal is relaxed with density functional theory in VASP, a plane-wave PAW code, using LAK, a meta-GGA functional, with spin. DFT starts from a learned potential's guess (PET-MAD or PET-OMat) where that lies near the starting structure, and from the starting structure too where the guess goes far. A few collinear magnetic orders are tried wherever a moment survives, and the relaxation keeps the starting symmetry unless such an order lowers it. All this is at 0 K, for perfectly ordered crystals, without zero-point energy, spin–orbit coupling, a Hubbard U or long-range dispersion forces. VASP gives the energies, forces and stresses, and our own optimiser moves the atoms and the cell, with the stress corrected for the finite cutoff."}, "values": {"volume_Å3_per_atom": 15.08, "density_g_per_cm3": 6.21, "formation_energy_eV_per_atom": 0.007, "band_gap_eV": 0.0, "magnetic_order": "antiferromagnetic", "net_spin_moment_μB_per_formula_unit": 0.0, "largest_atomic_spin_moment_μB": 3.12}, "structure": {"cell": {"a": 4.941}, "sites": [["Cr", "6c", 0.25, 0, 0.5], ["Ga", "2a", 0, 0, 0]], "relaxed_in": "LAK", "starting_structure": "a measured one from the Crystallography Open Database", "before_relaxation": {"space_group": "Pm-3n", "cell": {"a": 4.652}, "sites": [["Cr", "6c", 0.25, 0, 0.5], ["Ga", "2a", 0, 0, 0]]}}, "measured": ["Measured at an unlisted temperature: a = 4.652 Å (Girgis, Journal of the Less-Common Metals 65, 1, 1979; COD 1524415). The relaxed volume is 19.8% larger."], "notes_on_the_results": {"notes": ["Relaxed Cr₃Ga: space group Pm-3n, 8 atoms in the primitive cell, 15.08 Å³ per atom, 6.21 g/cm³", "Neighbours: Cr has 10 Cr (2 at 2.47 and 8 at 3.03 Å) and 4 Ga at 2.76 Å. Ga has 12 Cr at 2.76 Å [icosahedron].", "Formation energy: 0.007 eV per atom, from antiferromagnetic bcc Cr (space group Im-3m) and α-Ga (space group Cmce).", "Magnetism: antiferromagnetic, with no net moment. Spins are opposed in all of the Cr–Cr pairs at 2.47 Å and in half at 3.03 Å. The spins form alternating (111) layers, 1.4 Å apart. The moments within atomic spheres, whose radii are about 0.4 of each atom's shortest bond and so grow with it, are Cr ±3.12 μB.", "This is the lowest state found from 25 collinear starts. On one structure close to the final one, rougher runs with fewer k-points give the states these energies in meV per Cr, by the share of Cr–Cr pairs that are opposed: this order (all at 2.47 Å and half at 3.03 Å), −802; 1/3 at 2.47 Å and 2/3 at 3.03 Å, −486; half at 2.47 Å and half at 3.03 Å, −478; 1/3 at 2.47 Å and 1/3 at 3.03 Å, −323; parallel, 0. With each relaxed and with the full k-points, this state lies 490 meV per Cr below the state without moments. The list leaves out further states, from −281 up.", "This order strains the crystal by up to 0.4% and shifts atoms by up to 0.08 Å, which is averaged out in the structure above.", "Band gap (LAK): none, so it is a metal. The density of states at the Fermi level, averaged over about 0.1 eV, is 0.38 per eV per atom."]}, "run_times": {"this_calculation": ["VASP, LAK single point, 21 runs: from 3.9 min (8 atoms, 256 k-points, light settings) to 2.1 h (16 atoms, 128 k-points, spin-polarised, light settings) on 4 vCPUs, summing to 8.1 h.", "VASP, LAK single point, 9 runs (spin-polarised): from 6.7 min to 32 min (both of those: 16 atoms, 128 k-points, light settings) on 16 vCPUs (AMD EPYC), summing to 2.3 h.", "The learned potential PET-OMat, finite-difference Hessian to precondition DFT's relaxation, 10 runs: from 7 s to 11 s (both of those: 8 atoms) on 4 vCPUs, summing to 95 s.", "VASP, LAK relaxation, 8 runs (spin-polarised): from 7.6 min (8 atoms, 256 k-points, 3 steps) to 47 min (8 atoms, 256 k-points, 2 steps) on 16 vCPUs (AMD EPYC), summing to 2.9 h.", "VASP, LAK relaxation, 2 runs (16 atoms, 5×5×5 k-mesh, spin-polarised): 66 min (8 steps) and 87 min (10 steps) on 32 vCPUs (AMD EPYC).", "VASP, LAK single point with band energies (8 atoms, 500 k-points, bands at 98 k-points, spin-polarised): 9.4 min on 16 vCPUs (AMD EPYC).", "Together these used 200 vCPU-hours."]}}